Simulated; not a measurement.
{"formula": "Sr3In4Al2", "space_group": "Cm", "property": "orbital make-up of the electronic states", "method": {"name": "r²SCAN, with Löwdin's projections of the states", "program": "our DFT code", "known_error": "In our tests on 61 crystals, our DFT code and VASP agreed within 0.05 eV on a centre and 1 point on a share nine times in ten, but another choice of orbitals often changes a share by 10 to 60% of itself, and typically moves a centre by 0.1 eV, or by 0.3 for an early metal's d and 0.7 for a metal's p."}, "notes": ["Our DFT code projects the states on free atoms' orbitals, made orthogonal by Löwdin's method, and our own script averages over energy, so counts and shares are approximate.", "A shell's centre is the mean energy of the middle 80% of its filled states, over all its element's atoms, and its marks are the means around their 10% and 90% points. Its count includes its share of the bonds, so a formally empty shell has one too.", "Energies are from the Fermi level, and states are counted down to −17 eV. A shell may have gaps between its marks, so its centre is a mean and needn't be a level. Weight in a distant band can pull a mark far out, and the centre too.", "Densities of states are of both spins, and are converged to about 5%, except beside narrow peaks and in dips. Those at the Fermi level are averaged over about 0.1 eV, so beside a steep edge they take in its tail.", "The rest of the states lies in shells that aren't named, such as most elements' outer s, or in no orbital, as between the atoms. Most metals' empty p shells aren't projected on, so their neighbours' counts and shares take in part of that weight.", "The empty d shell of Sr is projected on for the shares, and not for the counts.", "The d shell of Sr is wide enough to take in part of the neighbours' states, so its weight at the Fermi level can be too high.", "These states are calculated without spin–orbit coupling, which would split In 5p."], "values": {"filled_shells": {"In 5s": {"electrons_per_atom": 1.2, "centre_eV": -6.05, "lower_mark_eV": -8.1, "upper_mark_eV": -2.7}, "In 5p": {"electrons_per_atom": 2.5, "centre_eV": -2.56, "lower_mark_eV": -6.2, "upper_mark_eV": -0.8}, "Al 3p": {"electrons_per_atom": 2.5, "centre_eV": -2.61, "lower_mark_eV": -6.3, "upper_mark_eV": -0.8}}, "states_at_the_fermi_level_per_eV_per_atom": 0.26, "mean_states_per_eV_per_atom_in_ranges_from_the_fermi_level": {"−1.5 to 0 eV": 0.38, "−0.3 to 0 eV": 0.2, "0 to 0.3 eV": 0.37, "0 to 1.5 eV": 0.56}, "shares_at_the_fermi_level_percent": {"Sr 4d": 32, "In 5p": 30, "Al 3p": 17, "In 5s": 9, "the rest": 11}, "states_at_the_fermi_level_per_eV_per_atom_of_its_element": {"Sr 4d": 0.25, "In 5s": 0.051, "In 5p": 0.18, "Al 3p": 0.2}}, "structure": {"cell": {"a": 11.598, "b": 4.999, "c": 18.296, "beta": 106.72}, "sites": [["Sr", "2a", 0, 0, 0], ["Sr", "2a", 0.1061, 0, 0.8014], ["Sr", "2a", 0.3307, 0, 0.6643], ["Sr", "2a", 0.4372, 0, 0.4665], ["Sr", "2a", 0.6635, 0, 0.3298], ["Sr", "2a", 0.7722, 0, 0.1346], ["In", "2a", 0.1345, 0, 0.4749], ["In", "2a", 0.2957, 0, 0.9911], ["In", "2a", 0.4346, 0, 0.8674], ["In", "2a", 0.4753, 0, 0.1461], ["In", "2a", 0.626, 0, 0.6557], ["In", "2a", 0.7654, 0, 0.5326], ["In", "2a", 0.804, 0, 0.8103], ["In", "2a", 0.9599, 0, 0.3185], ["Al", "2a", 0.0156, 0, 0.5977], ["Al", "2a", 0.0961, 0, 0.2013], ["Al", "2a", 0.3396, 0, 0.2637], ["Al", "2a", 0.6848, 0, 0.9327]], "relaxed_in": "r²SCAN", "starting_structure": "a calculated one from the Materials Project"}, "ground_state": {"method": "r²SCAN", "program": "our DFT code", "energy_above_hull_meV_per_atom": 20, "magnetic_order": "none"}, "notes_on_the_results": {"notes": ["Within 1.5 eV of the Fermi level the density of states, per eV and atom and averaged over about 0.1 eV, is highest (0.70) at the upper end of that range. Within 1.5 eV of the Fermi level it is lowest (0.19) at −0.20 eV."]}, "run_times": {"this_property": ["Our DFT code, r²SCAN single point with density of states, 2 runs (18 atoms, 8×8×8 k-mesh, 15×15×15 k-mesh for the density of states): 13 to 18 min each on 16 vCPUs (AMD EPYC).", "Of these, the runs added for the analysis of the shells (methods run: r²SCAN) used 3.5 vCPU-hours.", "Of these, the runs added for the analysis of the Fermi level (methods run: r²SCAN) used 4.8 vCPU-hours.", "A calculation may also rest on runs that weren't added for it."]}}